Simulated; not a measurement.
{"formula": "K2NiZr2F12·6H2O", "space_group": "P2_1/c", "property": "surface energy and band edges", "of": {"face": "(0 0 1)", "termination": "H, with 2 F at 0.27 Å beneath it as cut"}, "method": {"name": "r²SCAN+U (U = 2.4 eV on Ni) on a slab, with HSE06 for the band edges that are marked so", "program": "dft", "known_error": "Magnets with a gap are untested, and on ten faces of other crystals ionisation energies were on average 0.8 eV too low in r²SCAN and 0.4 eV off in HSE06, and up to 1.7 and 1.1 too low. No slab in those tests had a U."}, "notes": ["The slab was started in the crystal's magnetic order, and no other was tried at the face.", "The moments are sizes, for each element's outermost atoms, however deep those lie. Each is within a sphere whose radius is about 0.4 of its atom's shortest bond, so a change in that bond at the face changes the value by that alone.", "With a U, the d or f electrons at a face may have several states, and no other was sought.", "The slab is bare and stoichiometric. A learned potential (PET-OMat) chose its cut and starting positions, from which r²SCAN+U relaxed it, with its middle held. A reconstruction may have been missed.", "The remaining notes are on the crystal's structure and ground state.", "In our tests on five chlorides and bromides, the gap in r²SCAN with a U was up to 1.5 eV too narrow. We have tested no fluoride, whose gap may be several eV too narrow.", "r²SCAN+U can choose the wrong magnetic order, or give one to a crystal that really has none."], "caution": "Some of these results are doubtful; see the notes after them.", "structure": {"cell": {"a": 6.549, "b": 9.956, "c": 12.871, "beta": 113.65}, "sites": [["K", "4e", 0.3805, 0.2202, 0.4154], ["Ni", "2a", 0, 0, 0], ["Zr", "4e", 0.1879, 0.0147, 0.6479], ["O", "4e", 0.0841, 0.6172, 0.644], ["O", "4e", 0.1827, 0.6262, 0.4402], ["O", "4e", 0.2829, 0.1152, 0.0717], ["H", "4e", 0.0818, 0.6938, 0.3907], ["H", "4e", 0.1147, 0.5695, 0.7148], ["H", "4e", 0.1916, 0.6906, 0.66], ["H", "4e", 0.2375, 0.5734, 0.3926], ["H", "4e", 0.2672, 0.1814, 0.1242], ["H", "4e", 0.4141, 0.0613, 0.1167], ["F", "4e", 0.0324, 0.6166, 0.0054], ["F", "4e", 0.0782, 0.0328, 0.3176], ["F", "4e", 0.1568, 0.2126, 0.6901], ["F", "4e", 0.3489, 0.665, 0.1936], ["F", "4e", 0.3589, 0.0277, 0.8238], ["F", "4e", 0.4278, 0.0699, 0.6002]], "relaxed_in": "r²SCAN+U (U = 2.4 eV on Ni)", "starting_structure": "a measured one from the Crystallography Open Database", "slab": {"atoms": 140, "thickness_A": 23.6, "surface_cell": {"a": 6.55, "b": 9.96, "gamma": 90.0}}}, "values": {"surface_energy_J_per_m2": 0.36, "ionisation_energy_eV": 7.71, "electron_affinity_eV": 2.55, "ionisation_energy_hse06_eV": 8.54, "electron_affinity_hse06_eV": 2.01, "gap_at_face_eV": 5.16, "tensile_surface_stress_averaged_over_directions_N_per_m": 0.4, "outer_atoms_move_out_from_slab_middle_A": {"H": -0.49}, "moment_within_spheres_of_topmost_atoms_μB": {"Ni": 1.74}, "their_moment_within_spheres_in_the_crystal_μB": {"Ni": 1.74}}, "ground_state": {"method": "r²SCAN+U", "program": "dft", "energy_above_hull_meV_per_atom": 0, "magnetic_order": "ferromagnetic", "kind_of_order_is_decided_in_this_method": false}, "notes_on_the_results": {"notes": ["Relaxing moves H atoms by up to 1.1 Å, so the values are of a face that has rearranged, and may no longer end as it was cut.", "The cut breaks 3.1 K–F (2.76 Å) and 3.1 Zr–F (2.09 Å) bonds per nm², besides 3.1 H–F (1.76 Å) contacts, for the two new faces together.", "The remaining notes are on the crystal's structure and ground state.", "The magnetic order is undecided, since the lowest states are too close to rank with confidence."]}, "run_times": {"this_property": ["The learned potential PET-OMat, first guess at the structure, which DFT may not use (70 atoms): 14 s on 4 vCPUs (Intel Xeon).", "The learned potential PET-OMat, screening and relaxations of candidate slabs, 5 runs: from 8 s (at most 96 atoms) to 18 min (at most 200 atoms, 7 faces) on 16 vCPUs, summing to 29 min.", "r²SCAN+U relaxation in a fixed cell, 5 runs (spin-polarised, cell with vacuum): from 63 s (70 atoms, 6 k-points, 7 steps) to 3.4 min (140 atoms, 6 k-points, 10 steps) on 16 vCPUs (AMD EPYC), summing to 14 min.", "r²SCAN+U single point, 10 runs (spin-polarised): from 24 s (70 atoms, 30 k-points) to 2.8 min (210 atoms, 6 k-points, cell with vacuum) on 16 vCPUs, summing to 12 min.", "r²SCAN+U single point with band energies, 4 runs (spin-polarised): from 16 s (70 atoms, 12 k-points, bands at 1 k-point) to 5.0 min (210 atoms, 6 k-points, bands at 12 k-points, cell with vacuum) on 16 vCPUs (AMD EPYC), summing to 9.6 min.", "HSE06 single point with band energies (70 atoms, 12 k-points, bands at 1 k-point, spin-polarised): 60 s on 32 vCPUs (AMD EPYC).", "HSE06 single point, 2 runs (spin-polarised, cell with vacuum): 2.3 min (70 atoms, 4 k-points) and 4.7 min (140 atoms, 2 k-points) on 16 vCPUs (Intel Xeon).", "Together these used 19 vCPU-hours.", "These runs were for 3 cuts of its faces together."]}}